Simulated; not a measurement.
{"formula": "Y3AgAl3", "space_group": "C2/m", "property": "electric field gradients and quadrupole couplings", "method": {"name": "r²SCAN", "program": "dft", "known_error": "In our tests on 74 crystals, none a known magnet or with a U, 83 quadrupole couplings lay typically 10% from the measured ones, but small ones can be far off, and in four salts with nearly degenerate d orbitals Fe's Mössbauer splittings were mostly 1.6 to 3 times too large."}, "notes": ["The gradients are for atoms at rest. Vzz is the tensor's principal value of largest size. A coupling is the size of eQVzz/h, for the isotope's tabulated quadrupole moment Q (Stone, IAEA, INDC(NDS)-0833, 2021). A site's number counts its element's sites in the structure's order.", "The gradients are those of the magnetic state, whose order, uneven filling of the orbitals or slight distortion can give a site a gradient or an asymmetry that the structure's symmetry forbids. Where it makes a site's atoms differ, the largest is given. An NQR line leaves out the hyperfine field of that order, which would split it."], "caution": "Some of these results are doubtful; see the notes after them.", "values": {"sites": {"Y1": {"Vzz_1e21_V_per_m2": 3.81, "asymmetry": 0.68}, "Y2": {"Vzz_1e21_V_per_m2": 2.47, "asymmetry": 0.43}, "Y3": {"Vzz_1e21_V_per_m2": 3.13, "asymmetry": 0.84}, "Ag": {"Vzz_1e21_V_per_m2": 5.88, "asymmetry": 0.45}, "Al1": {"Vzz_1e21_V_per_m2": 1.5, "asymmetry": 0.83, "Vzz_axis": "towards a neighbouring Ag", "isotope": "27Al", "quadrupole_coupling_size_MHz": 5.33, "highest_NQR_line_MHz": 1.45}, "Al2": {"Vzz_1e21_V_per_m2": 0.71, "asymmetry": 0.48, "Vzz_axis": "at 52° to its shortest bond (to Al)", "isotope": "27Al", "quadrupole_coupling_size_MHz": 2.52, "highest_NQR_line_MHz": 0.726}, "Al3": {"Vzz_1e21_V_per_m2": 0.84, "asymmetry": 0.57, "Vzz_axis": "at 52° to its shortest bond (to Al)", "isotope": "27Al", "quadrupole_coupling_size_MHz": 2.96, "highest_NQR_line_MHz": 0.842}}}, "structure": {"cell": {"a": 10.969, "b": 4.471, "c": 14.449, "beta": 110.09}, "sites": [["Y", "4i", 0.03, 0, 0.3789], ["Y", "4i", 0.1027, 0, 0.9219], ["Y", "4i", 0.2413, 0, 0.2243], ["Ag", "4i", 0.2533, 0, 0.6021], ["Al", "4i", 0.3703, 0, 0.4575], ["Al", "4i", 0.3919, 0, 0.9245], ["Al", "4i", 0.4636, 0, 0.7673]], "relaxed_in": "r²SCAN", "starting_structure": "a calculated one from the Alexandria database"}, "ground_state": {"method": "r²SCAN", "program": "dft", "energy_above_hull_meV_per_atom": 20, "magnetic_order": "ferromagnetic"}, "notes_on_the_results": {"notes": ["By Löwdin's projections, Al1's p orbital along the axis of Vzz holds 0.84 electrons, and the two across it 0.91 each on average; Al2's p orbital along the axis of Vzz holds 0.78 electrons, and the two across it 0.92 each on average; Al3's p orbital along the axis of Vzz holds 0.84 electrons, and the two across it 0.91 each on average. These counts move charge from anions to cations, so they compare only between sites with like neighbours, and to about 0.03 electron. In our tests an imbalance of under 0.2 electron followed the gradient poorly.", "At Y1, Y2, Y3 and Ag, a coarser mesh of k-points may change the gradient by up to a quarter, or by 0.04 × 10²¹ V/m² where it is small.", "Where the asymmetry is near 1, Vzz's sign and axis say little.", "The remaining notes are on the crystal's structure and ground state.", "DFT often gives a metal weak moments that the real one lacks, so this one's may not be real."]}, "run_times": {"this_property": ["r²SCAN single point with electric field gradients, 2 runs (14 atoms, spin-polarised): 40 s (288 k-points) and 91 s (588 k-points) on 16 vCPUs (AMD EPYC).", "r²SCAN single point (14 atoms, 288 k-points, spin-polarised): 67 s on 16 vCPUs (AMD EPYC).", "Together these used 53 vCPU-minutes."]}}